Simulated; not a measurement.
{"formula": "LiYbP4O12", "space_group": "C2/c", "property": "magnetic ground state among collinear orders", "method": {"name": "r²SCAN", "program": "dft", "known_error": "On compounds of Ce, Yb and the actinides in our tests, it told rightly whether a magnet has a net moment or is an antiferromagnet in 29 of 41, and gave moments to 30 of 43 that have no magnetic order."}, "notes": ["The moments are spins alone, and a site's is that within a sphere whose radius is about 0.4 of its atom's shortest bond.", "The values with spin–orbit coupling rest on a further run, with no atom moved and the spins started along c. All the others leave it out.", "r²SCAN binds trivalent Yb too weakly, by about 0.6 eV for each Yb atom beyond its usual error, and divalent YbCl₂ by 0.4, in our tests against measurement. It also puts Yb's filled 4f levels too high, which narrows the gap of a compound of divalent Yb or closes it.", "Beside the open 4f shell of trivalent Ce, Eu or Yb, the gap in r²SCAN usually opens at the 4f levels, and was 4 to 8 times too narrow in our tests on five oxides.", "With spin–orbit coupling a gap in r²SCAN is usually too narrow, so it needn't be nearer the real one than the gap without."], "caution": "Some of these results are doubtful; see the notes after them.", "structure": {"cell": {"a": 16.169, "b": 7.014, "c": 9.499, "beta": 125.98}, "sites": [["Li", "4e", 0, 0.2067, 0.25], ["Yb", "4e", 0, 0.702, 0.25], ["P", "8f", 0.1365, 0.0528, 0.1573], ["P", "8f", 0.1454, 0.3496, 0.5969], ["O", "8f", 0.0642, 0.0039, 0.2018], ["O", "8f", 0.0693, 0.4178, 0.4156], ["O", "8f", 0.1122, 0.2172, 0.0398], ["O", "8f", 0.1269, 0.3807, 0.7311], ["O", "8f", 0.1557, 0.1254, 0.5765], ["O", "8f", 0.2451, 0.0783, 0.3406]], "relaxed_in": "r²SCAN", "starting_structure": "a measured one from the Crystallography Open Database"}, "values": {"magnetic_order": "ferromagnetic", "kind_of_order_is_decided_in_this_method": false, "net_moment_μB_per_formula_unit": 1.0, "magnetisation_T": 0.053, "site_moments_μB": {"Yb": 0.96}, "with_spin_orbit": {"sizes_of_spin_moments_μB": {"Yb": 0.88}, "net_spin_moment_μB_per_formula_unit": 0.91}, "without_it_on_the_same_k_points": {"sizes_of_spin_moments_μB": {"Yb": 0.96}, "net_spin_moment_μB_per_formula_unit": 1.0}, "list_of_orders": [{"order": "spins opposed in none of the Yb–Yb pairs at 5.53 Å, all at 6.33 Å and half at 6.58 Å", "energy_meV_per_magnetic_atom": 0.0}, {"order": "parallel spins", "energy_meV_per_magnetic_atom": 0}, {"order": "spins opposed in all of the Yb–Yb pairs at 5.53 Å, none at 6.33 Å and half at 6.58 Å", "energy_meV_per_magnetic_atom": 0.0}, {"order": "spins opposed in all of the Yb–Yb pairs at 5.53 Å, all at 6.33 Å and all at 6.58 Å", "energy_meV_per_magnetic_atom": 0.1}]}, "ground_state": {"method": "r²SCAN", "program": "dft", "energy_above_hull_meV_per_atom": 0}, "notes_on_the_results": {"notes": ["By their coarse meshes of k-points, the list's energies can be several meV off.", "The lowest orders that were compared lie within 1 meV per magnetic atom of each other, so in this method the crystal would order only below about 10 K, if at all, unless other pairs of spins couple more strongly.", "One compound that might be among its lowest competing phases, YbP₃O₉ (space group R-3, with 104 atoms in its primitive cell), went uncalculated, so the energy above the hull may be too low.", "The magnetic order is undecided, since the lowest states are too close to rank with confidence. One of them has opposed spins and no net moment, and the values are for another.", "This is the lowest state found from ten collinear starts. The list's distances and energies, per Yb, are from rougher runs with fewer k-points, on the structure relaxed from parallel spins. The list leaves out further states, from +0.1 up."]}}